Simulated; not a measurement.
{"formula": "La3GaSe6", "space_group": "Cmc2_1", "property": "refractive index and optical absorption", "method": {"name": "r²SCAN+rVV10 by independent particles, moved to HSE06's gap, without excitons, local fields, phonons or spin–orbit coupling", "program": "dft", "known_error": "In our tests on 54 crystals with direct gaps over 1.2 eV, it missed the refractive index measured below the gap by 3% on average, while Abbe numbers were about a quarter too high, and absorption near the edge was often only half the measured."}, "notes": ["r²SCAN+rVV10 misplaces the f levels of La, so the transitions from or to them are unreliable.", "The onsets share the error of HSE06's gap. In our tests on 150 semiconductors to which it gave 1 to 4 eV, HSE06 missed the measured gap by 0.3 eV on average, and was up to about 1 eV too narrow in ionic ones.", "Coordinates of k are in the reciprocal axes of the conventional cell.", "The remaining notes are on the crystal's structure and ground state.", "The gap in r²SCAN+rVV10 is typically 20 to 30% too narrow, by our tests."], "values": {"refractive_index_at_long_wavelengths": 2.56, "electronic_permittivity": 6.57, "refractive_index_at_589_nm": 2.77, "refractive_index_at_589_nm_by_polarisation": {"along a": 2.78, "along b": 2.73, "along c": 2.81}, "birefringence_at_long_wavelengths": 0.061, "birefringence_at_589_nm": 0.078, "abbe_number": null, "onset_of_direct_absorption_at_1_per_μm_eV": 2.72, "onset_above_band_gap_eV": 0.2, "onset_of_direct_absorption_at_10_per_μm_eV": 3.33, "direct_absorption_at_589_nm_per_μm": 0, "efficiency_of_an_ideal_solar_cell_0.5_μm_thick_by_direct_absorption_percent": 8.2}, "structure": {"cell": {"a": 11.634, "b": 14.393, "c": 6.98}, "sites": [["La", "4a", 0, 0.102, 0], ["La", "8b", 0.184, 0.4004, 0.0861], ["Ga", "4a", 0, 0.3017, 0.6293], ["Se", "4a", 0, 0.282, 0.2876], ["Se", "4a", 0, 0.459, 0.7649], ["Se", "8b", 0.1611, 0.0278, 0.2933], ["Se", "8b", 0.1643, 0.2379, 0.794]], "relaxed_in": "r²SCAN+rVV10", "starting_structure": "a calculated one from the Open Quantum Materials Database"}, "ground_state": {"method": "r²SCAN+rVV10", "program": "dft", "energy_above_hull_meV_per_atom": 20, "magnetic_order": "none"}, "notes_on_the_results": {"notes": ["Every transition is moved up by 0.44 eV, which makes the least direct gap 2.52 eV, as in HSE06. That is also its band gap.", "The transition across r²SCAN+rVV10's least direct gap, at the zone-boundary point k = (0, 1, 0), is weak: its Kane energy 2|p|²/m is 0.04 eV, as a mean over polarisations (0.00 along a, 0.00 along b and 0.13 along c). The first transition at that point whose mean Kane energy is 1 eV or more lies 0.37 eV higher.", "Some polarisation reaches 1 per μm at 2.69 eV, and at 2.77 eV all of them do, a spread of 0.08 eV. By axis, it is first reached at 2.69 eV along a, 2.77 eV along b and 2.77 eV along c.", "Up to 10 eV, the mean ε₂, smoothed by 0.1 eV, has a peak of 10 at 6.3 eV.", "The mean index rises by 0.2169 from 656 to 486 nm, for an Abbe number of 8.2, which doesn't count, since the crystal absorbs at or near those wavelengths.", "Sunlight (AM1.5G) offers 6.0 mA/cm² above the band gap of 2.52 eV, of which a film 500 nm thick on a mirror, with no reflection at its front, absorbs 4.0. With only the radiative loss of a perfect absorber with that gap, a film's efficiency would be 8.2%."]}, "run_times": {"this_property": ["HSE06 single point with band energies (20 atoms, 16 k-points, bands at 2 k-points): 21 s on 32 vCPUs (AMD EPYC).", "r²SCAN+rVV10 single point with independent-particle optics (20 atoms, 32 k-points, 16-point k-mesh for the optics, 317 bands, k·p interpolation between the k-points): 3.3 min on 4 vCPUs (AMD EPYC).", "r²SCAN+rVV10 single point with independent-particle optics (20 atoms, 32 k-points, 1 k-point for the optics, 110 empty bands): 1.8 min on 4 vCPUs (AMD EPYC).", "Together these used 31 vCPU-minutes."]}}